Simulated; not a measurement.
{"formula": "MnSO4", "space_group": "Pmn2_1", "property": "electric field gradients and quadrupole couplings", "method": {"name": "r²SCAN+U (U = 1.7 eV on Mn)", "program": "dft", "known_error": "In our tests on 74 crystals, none a known magnet or with a U, 83 quadrupole couplings lay typically 10% from the measured ones, but small ones can be far off, and in four salts with nearly degenerate d orbitals Fe's Mössbauer splittings were mostly 1.6 to 3 times too large."}, "notes": ["The gradients are for atoms at rest. Vzz is the tensor's principal value of largest size. A coupling is the size of eQVzz/h, for the isotope's tabulated quadrupole moment Q (Stone, IAEA, INDC(NDS)-0833, 2021). A site's number counts its element's sites in the structure's order.", "The gradients are those of the magnetic state, whose order, uneven filling of the orbitals or slight distortion can give a site a gradient or an asymmetry that the structure's symmetry forbids. Where it makes a site's atoms differ, the largest is given. An NQR line leaves out the hyperfine field of that order, which would split it.", "The remaining notes are on the crystal's structure and ground state.", "In our tests on oxides of divalent Mn or Ni, the gap in r²SCAN with a U was mostly too narrow, by up to 1.8 eV.", "r²SCAN+U can choose the wrong magnetic order, or give one to a crystal that really has none."], "values": {"sites": {"Mn": {"Vzz_1e21_V_per_m2": 3.91, "asymmetry": 0.53, "Vzz_axis": "at 66° to its shortest bond (to O)", "isotope": "55Mn", "quadrupole_coupling_size_MHz": 31.2, "highest_NQR_line_MHz": 8.91}, "S": {"Vzz_1e21_V_per_m2": -2.02, "asymmetry": 0.03, "isotope": "33S", "quadrupole_coupling_size_MHz": 3.38, "highest_NQR_line_MHz": 1.69}, "O1": {"Vzz_1e21_V_per_m2": 13.9, "asymmetry": 0.14, "isotope": "17O", "quadrupole_coupling_size_MHz": 8.59, "highest_NQR_line_MHz": 2.57}, "O2": {"Vzz_1e21_V_per_m2": 13.5, "asymmetry": 0.19, "isotope": "17O", "quadrupole_coupling_size_MHz": 8.33, "highest_NQR_line_MHz": 2.48}, "O3": {"Vzz_1e21_V_per_m2": 13.7, "asymmetry": 0.38, "isotope": "17O", "quadrupole_coupling_size_MHz": 8.51, "highest_NQR_line_MHz": 2.48}}}, "structure": {"cell": {"a": 6.218, "b": 4.739, "c": 4.711}, "sites": [["Mn", "2a", 0, 0.099, 0], ["S", "2a", 0, 0.6669, 0.4481], ["O", "2a", 0, 0.3694, 0.3668], ["O", "2a", 0, 0.6967, 0.7582], ["O", "4b", 0.1899, 0.8155, 0.3218]], "relaxed_in": "r²SCAN+U (U = 1.7 eV on Mn)", "starting_structure": "a calculated one from the Open Quantum Materials Database"}, "ground_state": {"method": "r²SCAN+U", "program": "dft", "energy_above_hull_meV_per_atom": 11, "magnetic_order": "antiferromagnetic"}, "notes_on_the_results": {"notes": ["By Löwdin's projections, Mn's d orbitals hold 5.18 electrons, and dxy + dx²−y² − (dxz + dyz)/2 − dz² is +0.02, with z along the axis of Vzz. These counts move charge from anions to cations, so they compare only between sites with like neighbours, and to about 0.03 electron. A positive imbalance makes Vzz more positive, but uneven p orbitals, which aren't counted, often outweigh it.", "The remaining notes are on the crystal's structure and ground state.", "The crystal lies 11 meV per atom above another structure of this formula, a measured one (COD 1538523) in space group Cmcm."]}, "run_times": {"this_property": ["r²SCAN+U single point with electric field gradients (24 atoms, 140 k-points, spin-polarised): 22 s on 16 vCPUs (AMD EPYC).", "r²SCAN+U single point (24 atoms, 140 k-points, spin-polarised): 30 s on 16 vCPUs (AMD EPYC).", "Together these used 14 vCPU-minutes."]}}